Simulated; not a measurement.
{"formula": "Fr2NaNdBr6", "space_group": "Fm-3m", "property": "band gap", "method": {"name": "HSE06, without phonons or spin–orbit coupling, but for the values that name the coupling", "program": "our DFT code", "known_error": "In our tests on ten ionic halides to which it gave 4 to 6 eV, HSE06 was 1.1 to 2.6 eV narrower than the measured band gap."}, "notes": ["Real 4f levels can lie within the gap, and absorb light below it.", "The remaining notes are on the crystal's structure and ground state.", "Nearly all the compounds of Fr from which the hull is built are copies of like elements' compounds, so a missing competing phase is likelier than usual.", "Nd is calculated as trivalent, with its 4f electrons held in the core, so their moment and levels are left out. Its PAW file is pslibrary's, regenerated with an added f projector that was set by agreement with VASP.", "The ground state's values with spin–orbit coupling are our DFT code's without it, plus the changes that VASP finds in r²SCAN, since our DFT code can't add it with our PAW files that hold 4f electrons in the core."], "caution": "The crystal's structure or ground state is in some doubt; see the notes after the results.", "values": {"band_gap_eV": 5.31, "gap_type": "direct", "valence_top_at": "Γ", "conduction_bottom_at": "Γ", "least_direct_gap_eV": 5.31, "band_gap_with_spin_orbit_eV": 5.16, "least_direct_gap_with_spin_orbit_eV": 5.16}, "structure": {"cell": {"a": 11.417}, "sites": [["Fr", "8c", 0.25, 0.25, 0.25], ["Na", "4a", 0, 0, 0], ["Nd", "4b", 0.5, 0.5, 0.5], ["Br", "24e", 0.2494, 0, 0]], "relaxed_in": "r²SCAN+rVV10", "starting_structure": "a guess, made by putting other elements into another crystal's structure, with its cell estimated from like compounds, by learned potentials and a fit to DFT's volumes"}, "ground_state": {"method": "r²SCAN+rVV10", "program": "our DFT code", "energy_above_hull_meV_per_atom": 0, "band_gap_eV": 4.59, "band_gap_with_spin_orbit_eV": 4.45, "magnetic_order_without_4f_moments": "none"}, "notes_on_the_results": {"notes": ["The gap with spin–orbit coupling is HSE06's, less the 0.15 eV that the coupling takes from the gap in VASP's r²SCAN on this structure. That is only an estimate, and may be too wide, since VASP's band edges weren't searched for. The least direct gap with it is estimated in the same way. The coupling can't be added in our DFT code, since our PAW files with 4f electrons in the core are only scalar-relativistic.", "The remaining notes are on the crystal's structure and ground state.", "The ground state's band edges weren't searched for again with spin–orbit coupling, so its gap with that may be too wide."]}, "run_times": {"this_property": ["Our DFT code, HSE06 single point with band energies (10 atoms, 16 k-points, bands at 2 k-points): 99 s on 16 vCPUs (Intel Xeon)."]}}